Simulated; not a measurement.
{"formula": "Fe3Ge2O8", "space_group": "P2_1/c", "property": "lattice thermal conductivity", "of": {"temperature_K": 300}, "method": {"name": "the phonons' Boltzmann equation with three-phonon, four-phonon and isotope scattering but none by spins, and wave-like tunnelling between branches, on forces from r²SCAN+U", "program": "The DFT code, phono3py 4.13 and FourPhonon 1.3, with our own scripts for the force constants", "known_error": "In our test of r²SCAN near 300 K on 44 crystals that are bonded in three dimensions, it lay typically 13% above single crystals' measured values and 50% above polycrystals', and one in ten was off by a factor of 2. None of those was a metal or a magnet, or held hydrogen."}, "notes": ["The conductivity is a mean over directions, for the perfect lattice as it is at 0 K, whether or not that survives to this temperature.", "The force constants were fitted to the forces in 70 randomly displaced supercells, with Born charges found by perturbation theory with PBEsol+U, on the crystal as relaxed in that, with a U of 3.5 eV on Fe.", "The forces are those of the ferrimagnetic state that was calculated, at 0 K. Heat that the spins carry is left out, and so is their scattering of phonons. That scattering would lower the lattice's part, above all where the spins are disordered. In our test at 300 K, MnF₂, MnO and MnTe, and NiO and Fe₂O₃ with a U, came out at 0.7 to 1.4 times their measured conductivities, but Cr₂O₃ at 3.4 times.", "The strongest bonds set the cubic forces' share, which says little of a loosely held atom.", "The carriers' medians are weighted by the heat that each mode carries, and that of the free path needn't be the product of the other two. These medians follow whichever modes still carry the heat, so more scattering can raise them.", "Branches are counted from the lowest at each wavevector.", "The phonons' mesh has 75 wavevectors, and a listed mode's share of the heat is that of all its equivalent wavevectors together. The modes nearest Γ also stand for the longer waves that the mesh misses, so their shares, and those of the lowest frequencies, depend on the mesh.", "Tunnelling between branches is in the conductivity, and is left out of the shares of the heat and of the medians.", "An element's sites are numbered in the order in which the structure lists them.", "The heat capacity and the diffusivity too are the vibrations' alone.", "Wavevectors q are in the reciprocal axes of the conventional cell.", "The remaining notes are on the crystal's structure and ground state.", "In our tests on oxides, the gap in r²SCAN with a U missed measured ones by 0.5 eV on average, and was about as often too wide as too narrow.", "r²SCAN+U can choose the wrong magnetic order, or give one to a crystal that really has none."], "values": {"conductivity_W_per_m_K": 6.8, "conductivity_by_axis_W_per_m_K": {"a": 6.3, "b": 7.5, "c": 6.2}, "principal_conductivities_W_per_m_K": [6.0, 7.0, 7.5], "isotopically_pure_conductivity_W_per_m_K": 6.9, "conductivity_in_100_nm_grains_W_per_m_K": 4.1, "conductivity_by_axis_within_one_100_nm_grain_W_per_m_K": {"a": 3.8, "b": 4.4, "c": 3.9}, "frequency_below_which_heat_is_carried_in_100_nm_grains_cm-1": {"50%": 75, "90%": 170}, "percent_of_heat_by_the_lowest_three_branches_in_100_nm_grains": 68, "lattice_thermal_diffusivity_mm2_per_s": 2.5, "isochoric_heat_capacity_MJ_per_m3_K": 2.76, "heat_carriers": {"median_free_path_nm": 70, "median_speed_km_per_s": 3.5, "median_lifetime_ps": 15, "percent_of_heat_capacity_that_carries_half_the_heat": 0.46}, "frequency_below_which_heat_is_carried_cm-1": {"50%": 57, "90%": 118}, "percent_of_heat_by_frequency_cm-1": {"0 to 40": 19, "40 to 60": 33, "60 to 80": 22, "80 to 100": 11, "100 to 120": 6, "120 to 140": 2, "140 to 160": 1, "160 to 180": 1, "180 to 200": 1, "over 200": 4}, "percent_of_heat_by_branch": {"1": 25, "2": 36, "3": 20, "4": 4, "5": 3, "6": 1, "7 to 156": 11}, "modes_that_carry_the_most_heat": [{"branch": 2, "at": "q = (1/5, 0, 0)", "equivalent_wavevectors": 2, "frequency_cm-1": 32, "speed_km_per_s": 3.6, "lifetime_ps": 100, "percent_of_heat": 6.4}, {"branch": 2, "at": "q = (0, 1/5, 0)", "equivalent_wavevectors": 2, "frequency_cm-1": 33, "speed_km_per_s": 4.1, "lifetime_ps": 75, "percent_of_heat": 5.3}, {"branch": 1, "at": "q = (0, 1/5, 0)", "equivalent_wavevectors": 2, "frequency_cm-1": 28, "speed_km_per_s": 3.5, "lifetime_ps": 95, "percent_of_heat": 5.0}, {"branch": 3, "at": "q = (1/5, 1/5, 0)", "equivalent_wavevectors": 4, "frequency_cm-1": 78, "speed_km_per_s": 6.0, "lifetime_ps": 15, "percent_of_heat": 4.7}, {"branch": 3, "at": "q = (1/5, 0, 0)", "equivalent_wavevectors": 2, "frequency_cm-1": 57, "speed_km_per_s": 6.3, "lifetime_ps": 20, "percent_of_heat": 4.0}, {"branch": 2, "at": "q = (1/5, 0, −1/3)", "equivalent_wavevectors": 2, "frequency_cm-1": 48, "speed_km_per_s": 3.8, "lifetime_ps": 36, "percent_of_heat": 3.9}, {"branch": 3, "at": "q = (0, 1/5, 0)", "equivalent_wavevectors": 2, "frequency_cm-1": 55, "speed_km_per_s": 6.6, "lifetime_ps": 18, "percent_of_heat": 3.4}, {"branch": 2, "at": "q = (0, 0, 1/3)", "equivalent_wavevectors": 2, "frequency_cm-1": 55, "speed_km_per_s": 3.8, "lifetime_ps": 33, "percent_of_heat": 3.1}], "heat_capacity_weighted_anharmonic_linewidth_percent_of_frequency": 1.6, "cubic_forces_at_classical_thermal_displacements_percent_of_harmonic": 16, "four_phonon_percent_of_heat_carrying_phonons_scattering": 3, "tunnelling_percent_of_conductivity": 9}, "structure": {"cell": {"a": 8.548, "b": 8.336, "c": 9.215, "beta": 117.65}, "sites": [["Fe", "4e", 0.07, 0.143, 0.1052], ["Fe", "4e", 0.1959, 0.6161, 0.8721], ["Fe", "4e", 0.3447, 0.6151, 0.6405], ["Ge", "4e", 0.2176, 0.5204, 0.2323], ["Ge", "4e", 0.3698, 0.2496, 0.4865], ["O", "4e", 0.0492, 0.1214, 0.6331], ["O", "4e", 0.0871, 0.5985, 0.6275], ["O", "4e", 0.1701, 0.6385, 0.3671], ["O", "4e", 0.2027, 0.1195, 0.3589], ["O", "4e", 0.2915, 0.6291, 0.1153], ["O", "4e", 0.297, 0.1315, 0.0993], ["O", "4e", 0.405, 0.1066, 0.8585], ["O", "4e", 0.4345, 0.6532, 0.8869]], "relaxed_in": "r²SCAN+U (U = 2.5 eV on Fe)", "starting_structure": "a measured one from the Crystallography Open Database"}, "ground_state": {"method": "r²SCAN+U", "program": "dft", "energy_above_hull_meV_per_atom": 14, "magnetic_order": "ferrimagnetic"}, "notes_on_the_results": {"notes": ["The direction of the lowest principal value lies 31° from c.", "The conductivity would be 3% higher without four-phonon scattering, and unchanged in the relaxation-time approximation.", "Our own correction for the longest sound waves, which phono3py's mesh samples poorly, gives 20% of the conductivity.", "The grains' walls are taken to scatter every phonon. The conductivity in grains includes 0.63 W/(m K) of tunnelling, which was calculated again with the walls' scattering added to the modes' widths. The values by axis within one grain include tunnelling.", "Tunnelling isn't calculated again for the mean values without four-phonon scattering and with one isotope of each element, but is held at 0.63 W/(m K).", "By the fitted force constants, the lowest optical mode at Γ is 104 cm⁻¹, with 57% of its kinetic energy on Fe (30% on Fe1 and 20% on Fe3), 26% on Ge (23% on Ge2) and 17% on O; and the lowest mode of the waves that double the cell, at q = (1/2, 0, 0), is 68 cm⁻¹, moving the atoms mostly along b, with 43% of its kinetic energy on Fe (18% on Fe1 and 13% on Fe2), 32% on Ge (17% on Ge1 and 15% on Ge2) and 25% on O. A mode can be low because its atoms are heavy, so these shares needn't show which atom is held most loosely.", "A separate calculation of its harmonic spectrum, by frozen waves, found no imaginary mode at its own wavevectors."]}, "run_times": {"this_property": ["Drawing of randomly displaced supercells: 7 s on 4 vCPUs (AMD EPYC).", "r²SCAN+U single point, 74 runs (spin-polarised): from 3.0 min (208 atoms, 2 k-points) to 41 min (260 atoms, 2×2×2 k-mesh) on 16 vCPUs, summing to 11 h.", "PBEsol+U single point, 3 runs (52 atoms, spin-polarised): from 31 s (16 k-points) to 64 s (72 k-points) on 16 vCPUs (Intel Xeon), summing to 2.4 min.", "PBEsol+U search for the lowest filling of the orbitals (52 atoms, 6 k-points, spin-polarised, light settings): 1.9 min on 16 vCPUs (Intel Xeon).", "PBEsol+U relaxation (52 atoms, 16 k-points, spin-polarised, 7 steps): 84 s on 16 vCPUs (Intel Xeon).", "PBEsol+U single point with band energies, 2 runs (52 atoms, 72 k-points, spin-polarised): 49 s (bands at 16 k-points) and 2.1 min (bands at 55 k-points) on 16 vCPUs.", "PBEsol+U DFPT permittivity and Born charges with their ground state (52 atoms, 48 k-points, 96-point k-mesh for the field's response in a reduced basis, spin-polarised): 40 min on 32 vCPUs (Intel Xeon).", "phono3py and FourPhonon, phonon Boltzmann transport with three-phonon scattering and randomly sampled four-phonon processes, after a fit of force constants to given forces (52 atoms, 75 three-phonon q-points): 26 min on 16 vCPUs (Intel Xeon).", "Together these used 204 vCPU-hours."]}}